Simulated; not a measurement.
{"formula": "Ca2RhSnGe", "space_group": "C2/m", "property": "Mössbauer parameters", "of": {"nucleus": "119Sn"}, "method": {"name": "r²SCAN", "program": "dft", "known_error": "In our tests its isomer shifts missed 27 measured ones by 0.12 mm/s on average, and its splittings were typically a quarter off, and too large for tin(II)."}, "notes": ["The parameters are for atoms at rest. Velocities are for the γ ray of 23.87 keV. The splitting has the sign of eQVzz, for the excited level's tabulated quadrupole moment Q of −132 mb (Stone, IAEA, INDC(NDS)-0833, 2021).", "The isomer shift is against CaSnO₃ or SnO₂, from the density at the nucleus by a straight line that is fitted to the measured shifts of 27 sites. How well it ranks similar crystals hasn't been tested.", "Spin–orbit coupling is left out, which can move the gradients at and beside Sn. In our tests it moved some heavy elements' by next to nothing, and Bi's in Bi₂Se₃ by over half."], "structure": {"cell": {"a": 11.217, "b": 4.425, "c": 10.855, "beta": 119.25}, "sites": [["Ca", "4i", 0.001, 0, 0.1613], ["Ca", "4i", 0.1897, 0, 0.6165], ["Rh", "4i", 0.269, 0, 0.1129], ["Sn", "4i", 0.4902, 0, 0.6298], ["Ge", "4i", 0.3419, 0, 0.9337]], "relaxed_in": "r²SCAN", "starting_structure": "a calculated one from the Open Quantum Materials Database"}, "values": {"sites": {"Sn": {"isomer_shift_mm_per_s": 1.91, "quadrupole_splitting_mm_per_s": -1.0, "Vzz_1e21_V_per_m2": 12.0, "asymmetry": 0.2, "Vzz_axis": "along c (towards a neighbouring Sn)"}}}, "ground_state": {"method": "r²SCAN", "program": "dft", "energy_above_hull_meV_per_atom": 35, "magnetic_order": "none"}, "notes_on_the_results": {"notes": ["By Löwdin's projections, Sn's valence shell holds 1.40 s and 3.24 p electrons, of which the p orbital along the axis of Vzz holds 0.91 electrons, and the two across it 1.16 each on average. These counts move charge from anions to cations, so they compare only between sites with like neighbours, and to about 0.03 electron. In our tests such counts followed large changes of a gradient, but not always those of about 10%. In a few test crystals an s electron was worth about +3.6 mm/s of shift, and a p electron −0.4."]}, "run_times": {"this_property": ["r²SCAN single point with electric field gradients, 2 runs (10 atoms): 32 s (882 k-points) and 46 s (1,920 k-points) on 16 vCPUs (AMD EPYC).", "r²SCAN single point (10 atoms, 432 k-points): 20 s on 16 vCPUs (AMD EPYC).", "Together these used 26 vCPU-minutes."]}}